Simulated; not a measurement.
{"formula": "Ti6FeRu", "space_group": "I4/mmm", "property": "magnetic moments under pressure", "method": {"name": "r²SCAN, from cells of slightly less and more volume with the shape and atoms relaxed, at 0 K", "program": "dft", "known_error": "In our tests of r²SCAN on three strongly magnetic metals, the net moment's fall with pressure was within 12% of the measured one in two of them, but three times too small in YFe₂, and in 29 crystals whose d ln m/d ln V was 1 or more, another meta-GGA found no magnetic order in half, and typically differed by a factor of two in the rest."}, "notes": ["The remaining notes are on the crystal's structure and ground state.", "r²SCAN puts the magnetic metals Cr, Fe and Co too low in energy beside many of their compounds, so one that has been made can seem unstable, most of all where that element is among its competing phases.", "r²SCAN can give a metal moments that are too large, or that the real one lacks, and can choose the wrong order."], "structure": {"cell": {"a": 4.279, "c": 13.492}, "sites": [["Ti", "4e", 0, 0, 0.2482], ["Ti", "8g", 0, 0.5, 0.1106], ["Fe", "2a", 0, 0, 0], ["Ru", "2b", 0, 0, 0.5]], "relaxed_in": "r²SCAN", "starting_structure": "a calculated one from the Alexandria database"}, "values": {"log_moment_slope_with_log_volume": 5.24, "hydrostatic_bulk_modulus_GPa": 138}, "ground_state": {"method": "r²SCAN", "program": "dft", "energy_above_hull_meV_per_atom": 63, "magnetic_order": "antiferromagnetic"}, "notes_on_the_results": {"notes": ["With 2% less and more volume (steps of 0.02 in ln V), and the shape and atoms relaxed, in the same magnetic order, the pressure changes by +2.87 and −2.65 GPa, which is a bulk modulus of 138 GPa. Each 1% of volume changes a by 0.30% and c by 0.41%.", "The integral of the spin density's size, which is 0.29 μB per atom, changes by −10.19% when squeezed and by +10.78% when stretched, so d ln m/d ln V is 5.24."]}, "run_times": {"this_property": ["r²SCAN relaxation in a fixed cell, 7 runs (16 atoms, 400 k-points, spin-polarised): from 1.8 min (2 steps) to 6.3 min (3 steps) on 16 vCPUs (Intel Xeon), summing to 24 min."]}}